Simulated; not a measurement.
{"formula": "BaCaAg3", "space_group": "Cmcm", "property": "electric field gradients and quadrupole couplings", "method": {"name": "r²SCAN", "program": "dft", "known_error": "In our tests on 74 crystals, 83 quadrupole couplings of various elements lay typically 10% from the measured ones, and within 25% four times in five, though small ones can be far off."}, "notes": ["The gradients are for atoms at rest. Vzz is the tensor's principal value of largest size. A coupling is the size of eQVzz/h, for the isotope's tabulated quadrupole moment Q (Stone, IAEA, INDC(NDS)-0833, 2021). A site's number counts its element's sites in the structure's order."], "caution": "Some of these results are doubtful; see the notes after them.", "values": {"sites": {"Ba": {"Vzz_1e21_V_per_m2": 0.55, "asymmetry": 0.74, "Vzz_axis": "along a", "isotope": "137Ba", "quadrupole_coupling_size_MHz": 3.13, "highest_NQR_line_MHz": 1.7}, "Ca": {"Vzz_1e21_V_per_m2": 0.32, "asymmetry": 0.77, "isotope": "43Ca", "quadrupole_coupling_size_MHz": 0.318, "highest_NQR_line_MHz": 0.064}, "Ag1": {"Vzz_1e21_V_per_m2": 9.27, "asymmetry": 0.23}, "Ag2": {"Vzz_1e21_V_per_m2": 9.36, "asymmetry": 0.27}, "Ag3": {"Vzz_1e21_V_per_m2": -4.37, "asymmetry": 0.94}}}, "structure": {"cell": {"a": 4.25, "b": 28.364, "c": 4.737}, "sites": [["Ba", "4c", 0, 0.0758, 0.25], ["Ca", "4c", 0, 0.7926, 0.25], ["Ag", "4c", 0, 0.3738, 0.25], ["Ag", "4c", 0, 0.4737, 0.25], ["Ag", "4c", 0, 0.6805, 0.25]], "relaxed_in": "r²SCAN", "starting_structure": "a calculated one from the Alexandria database"}, "ground_state": {"method": "r²SCAN", "program": "dft", "energy_above_hull_meV_per_atom": 17, "magnetic_order": "none"}, "notes_on_the_results": {"notes": ["At Ba, a coarser mesh of k-points changes the gradient by 17%.", "At Ca, Ag1, Ag2 and Ag3, a coarser mesh of k-points may change the gradient by up to a quarter, or by 0.04 × 10²¹ V/m² where it is small.", "Where the asymmetry is near 1, Vzz's sign and axis say little."]}, "run_times": {"this_property": ["r²SCAN single point with electric field gradients, 2 runs (10 atoms): 19 s (630 k-points) and 32 s (1,440 k-points) on 16 vCPUs (AMD EPYC)."]}}